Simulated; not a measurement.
{"formula": "CaMgMnF6", "space_group": "P-31c", "property": "magnetic ordering temperature, exchange couplings and magnons", "method": {"name": "r²SCAN+U (U = 1.7 eV on Mn) fit to collinear orders' energies, with a classical Monte Carlo", "program": "The DFT code and UppASD 6.0.2", "known_error": "On oxides and fluorides with a U it was mostly too low, and came within a quarter of the measured ordering temperature for 7 of 9 in our first test but only 1 of 11 in a second, where it gave 0.1 to 2 times the measured one, and it was far too high for a ferromagnetic iodide."}, "notes": ["These values belong to the calculated collinear order, which may well not be the real one, and another order would have others.", "The couplings are from the energies of collinear orders, with the relaxed crystal held. 11 runs were made, in cells of up to 36 atoms. The k-meshes have 24 to 48 points.", "The magnons are from linear spin-wave theory without anisotropy.", "The Curie–Weiss temperature is much rougher than an ordering temperature, and can have the wrong sign where couplings compete.", "A coupling's neighbours are the number of such pairs that an atom of its first site has, on average.", "With the same couplings, quantum spins S would have mean-field and Curie–Weiss temperatures (S + 1)/S times as large as these classical ones.", "With a U the couplings and magnons may still be too strong. Classical spins order too low, which can hide that in the temperature.", "The remaining notes are on the crystal's structure and ground state.", "In our tests on five chlorides and bromides, the gap in r²SCAN with a U was up to 1.5 eV too narrow. We have tested no fluoride, whose gap may be several eV too narrow.", "r²SCAN+U can choose the wrong magnetic order, or give one to a crystal that really has none."], "caution": "The crystal's structure or ground state is in some doubt; see the notes after the results.", "values": {"neel_temperature_K": 1.2, "mean_field_temperature_K": 1.5, "curie_weiss_temperature_K": -0.64, "model_keeps_the_order": true, "magnon_bandwidth_meV": 0.17, "fastest_magnon_speed_km_per_s": 0.073, "mean_spins_with_what_they_induce_μB": {"Mn": 5.0}, "chief_couplings": [{"pair": "Mn–Mn", "distance_Å": 4.44, "neighbours": 2, "spins": "opposed", "J_meV": -0.04}, {"pair": "Mn–Mn", "distance_Å": 5.47, "neighbours": 6, "spins": "parallel", "J_meV": 0.02}, {"pair": "Mn–Mn", "distance_Å": 7.04, "neighbours": 6, "spins": "opposed", "J_meV": -0.03}]}, "structure": {"cell": {"a": 5.465, "c": 8.875}, "sites": [["Ca", "2c", "1/3", "2/3", 0.25], ["Mg", "2d", "2/3", "1/3", 0.25], ["Mn", "2b", 0, 0, 0], ["F", "12i", 0.0364, 0.3509, 0.6285]], "relaxed_in": "r²SCAN+U (U = 1.7 eV on Mn)", "starting_structure": "a calculated one from the Alexandria database"}, "ground_state": {"method": "r²SCAN+U", "program": "dft", "energy_above_hull_meV_per_atom": 75, "magnetic_order": "antiferromagnetic", "kind_of_order_is_decided_in_this_method": false}, "notes_on_the_results": {"notes": ["They are fitted to E = −Σ J e·e over pairs of unit vectors, so a positive J favours parallel spins. There are 4 couplings, out to 8.9 Å, which take in those of longer bonds. Of the couplings, 1 is too small to tell from none, and taken as none. The fit has no separate term for one bond within that reach, at 7.04 Å, so its coupling is either missing or taken in by others. The fit misses the energies by 0.00 meV per spin, where those energies span 0.27 meV per spin.", "All of one atom's couplings add up to: Mn +0.38 meV. In such a sum each counts as positive where it favours this order. In the model, parallel spins lie 0.27 meV per spin above this order, with the structure held.", "In the model this order is stable against every small turn, so no spiral, canting or other order lies lower.", "The remaining notes are on the crystal's structure and ground state.", "The magnetic order is undecided, since the lowest states are too close to rank with confidence.", "The gap depends on the order: in r²SCAN+U and on the same k-points, another state, with a net moment of 5.0 μB per formula unit, has a gap that is 0.34 eV narrower."]}, "run_times": {"this_property": ["r²SCAN+U single point, 2 runs (18 atoms, 48 k-points, spin-polarised): 10 s each on 4 vCPUs (AMD EPYC).", "r²SCAN+U single point, 9 runs (36 atoms, spin-polarised): from 10 s to 16 s (both of those: 24 k-points) on 16 vCPUs (AMD EPYC), summing to 1.8 min.", "UppASD, classical Heisenberg Monte Carlo temperature scan with the model's ground state and spin waves (2 spins and 14 couplings per cell, supercells of some thousands of spins): 22 s on 16 vCPUs (AMD EPYC).", "Together these used 36 vCPU-minutes."]}}